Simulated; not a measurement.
{"formula": "Ca2SiO4", "space_group": "C2/c", "property": "band gap", "method": {"name": "HSE06, without phonons or spin–orbit coupling, but for the values that name the coupling", "program": "dft"}, "structure": {"cell": {"a": 5.763, "b": 10.987, "c": 6.562, "beta": 114.68}, "sites": [["Ca", "4e", 0, 0.0963, 0.25], ["Ca", "4e", 0, 0.803, 0.25], ["Si", "4e", 0, 0.378, 0.25], ["O", "8f", 0.0436, 0.2844, 0.0727], ["O", "8f", 0.2358, 0.0445, 0.6381]], "relaxed_in": "r²SCAN", "starting_structure": "a calculated one from the Alexandria database"}, "values": {"band_gap_eV": 6.34, "gap_type": "direct", "valence_top_at": "Γ", "conduction_bottom_at": "Γ", "least_direct_gap_eV": 6.34, "band_gap_with_spin_orbit_eV": 6.34}, "ground_state": {"method": "r²SCAN", "program": "dft", "energy_above_hull_meV_per_atom": 52, "band_gap_eV": 5.3, "magnetic_order": "none"}, "notes_on_the_results": {"notes": ["Spin–orbit coupling doesn't change the gap in r²SCAN on this structure, and so is taken not to change HSE06's.", "The remaining notes are on the crystal's structure and ground state.", "The crystal lies 52 meV per atom above another structure of this formula, a measured one (COD 9014595) in space group Pnma."], "on_the_method": {"known_error": "In our tests on 19 crystals other than halides to which it gave over 6 eV, HSE06 missed the measured gap, mostly an edge of absorption, by 0.65 eV on average, and was usually too narrow."}}, "run_times": {"this_property": ["HSE06 single point with band energies (14 atoms, 36 k-points, bands at 4 k-points): 14 s on 16 vCPUs (AMD EPYC).", "r²SCAN+SOC single point with band energies (14 atoms, 60 k-points, with a search for the band edges over many further k-points): 12 s on 16 vCPUs (AMD EPYC).", "Together these used 6.9 vCPU-minutes.", "Of these, the runs added for a study of the band edges with spin–orbit coupling (methods run: r²SCAN+SOC) used 3.2 vCPU-minutes.", "A calculation may also rest on runs that weren't added for it."]}}